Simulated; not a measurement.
{"formula": "Zr3CuS", "space_group": "Cmcm", "property": "orbital make-up of the electronic states", "method": {"name": "r²SCAN, with Löwdin's projections of the states", "program": "our DFT code", "known_error": "In our tests on 61 crystals, our DFT code and VASP agreed within 0.05 eV on a centre and 1 point on a share nine times in ten, but another choice of orbitals often changes a share by 10 to 60% of itself, and typically moves a centre by 0.1 eV, or by 0.3 for an early metal's d and 0.7 for a metal's p."}, "notes": ["Our DFT code projects the states on free atoms' orbitals, made orthogonal by Löwdin's method, and our own script averages over energy, so counts and shares are approximate.", "A shell's centre is the mean energy of the middle 80% of its filled states, over all its element's atoms, and its marks are the means around their 10% and 90% points. Its count includes its share of the bonds, so a formally empty shell has one too.", "Energies are from the Fermi level, and states are counted down to −12 eV, or −17 for Zr 4d and S 3p. A shell may have gaps between its marks, so its centre is a mean and needn't be a level. Weight in a distant band can pull a mark far out, and the centre too.", "Densities of states are of both spins, and are converged to about 5%, except beside narrow peaks and in dips. Those at the Fermi level are averaged over about 0.1 eV, so beside a steep edge they take in its tail.", "The rest of the states lies in shells that aren't named, such as most elements' outer s, or in no orbital, as between the atoms. Most metals' empty p shells aren't projected on, so their neighbours' counts and shares take in part of that weight."], "structure": {"cell": {"a": 3.59, "b": 11.437, "c": 9.356}, "sites": [["Zr", "4c", 0, 0.0739, 0.25], ["Zr", "8f", 0, 0.3554, 0.0683], ["Cu", "4c", 0, 0.7498, 0.25], ["S", "4a", 0, 0, 0]], "relaxed_in": "r²SCAN", "starting_structure": "a calculated one from the Open Quantum Materials Database"}, "values": {"filled_shells": {"Zr 4d": {"electrons_per_atom": 3.2, "centre_eV": -2.07, "lower_mark_eV": -6.2, "upper_mark_eV": -0.3}, "Cu 3d": {"electrons_per_atom": 9.6, "centre_eV": -3.49, "lower_mark_eV": -3.7, "upper_mark_eV": -3.0}, "S 3p": {"electrons_per_atom": 4.4, "centre_eV": -6.02, "lower_mark_eV": -6.8, "upper_mark_eV": -4.3}}, "states_at_the_fermi_level_per_eV_per_atom": 0.97, "mean_states_per_eV_per_atom_in_ranges_from_the_fermi_level": {"−1.5 to 0 eV": 0.81, "−0.3 to 0 eV": 0.9, "0 to 0.3 eV": 0.92, "0 to 1.5 eV": 0.67}, "shares_at_the_fermi_level_percent": {"Zr 4d": 80, "Cu 3d": 5, "S 3p": 1, "the rest": 13}, "states_at_the_fermi_level_per_eV_per_atom_of_its_element": {"Zr 4d": 1.3, "Cu 3d": 0.26, "S 3p": 0.054}}, "ground_state": {"method": "r²SCAN", "program": "our DFT code", "energy_above_hull_meV_per_atom": 18, "magnetic_order": "none"}, "notes_on_the_results": {"notes": ["Within 1.5 eV of the Fermi level the density of states, per eV and atom and averaged over about 0.1 eV, is highest (1.25) at −1.35 eV. It stays above half of that from −1.98 to −0.83 eV, which reaches beyond those 1.5 eV. Within 1.5 eV of the Fermi level it is lowest (0.47) at −0.60 eV."]}, "run_times": {"this_property": ["Our DFT code, r²SCAN single point with density of states (10 atoms, 400 k-points, 2,527-point k-mesh for the density of states): 31 s on 16 vCPUs (AMD EPYC)."]}}